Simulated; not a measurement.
{"material": "amorphous As₇Ge₇Te₆₃S₂₃", "nominal_atomic_percent": {"As": 7.0, "Ge": 7.0, "S": 23.0, "Te": 63.0}, "how_its_cells_were_made": "A learned potential (a NEP) cooled 6 melts of about 100 atoms (starting temperature 1200 K) at 0.7 K/ps, under 0.3 GPa, and another, PET-MAD, annealed them. VASP, in r²SCAN+rVV10 without spin, then relaxed each glass's atoms and volume at 0 K. The melts were cooled under a load, which was chosen to bring six trial glasses near their measured densities. So fast a quench leaves more disorder than a real glass has, and the composition may really crystallise or unmix.", "caution": "Some of these results are doubtful; see the notes after them.", "cell": "Number 6 of 6. One cell's values scatter about the glass's.", "atoms_in_the_cell": {"As": 8, "Ge": 7, "S": 23, "Te": 64}, "structure": {"method": "A learned potential's quench, last relaxed in r²SCAN+rVV10 by our DFT code.", "cubic_cell_side_angstrom": 15.002, "positions_angstrom": {"As": [[2.92, 2.24, 2.48], [14.56, 2.58, 2.91], [4.86, 7.6, 7.75], [7.13, 8.78, 2.32], [4.12, 1.15, 6.54], [8.32, 5.03, 2.52], [12.64, 12.31, 3.88], [8.58, 12.52, 8.78]], "Ge": [[11.67, 4.37, 2.84], [6.09, 14.45, 3.04], [11.31, 9.13, 9.46], [10.86, 8.99, 6.03], [6.29, 2.18, 1.81], [12.27, 7.62, 3.82], [11.54, 12.0, 7.29]], "S": [[7.09, 10.21, 0.6], [8.09, 3.26, 1.1], [10.32, 5.64, 1.57], [8.06, 13.56, 10.7], [10.09, 7.76, 4.33], [6.37, 0.15, 0.89], [12.45, 14.33, 2.92], [10.59, 13.56, 8.54], [13.17, 5.58, 4.0], [1.2, 3.32, 1.47], [13.07, 13.07, 6.08], [10.04, 10.27, 10.88], [6.2, 1.55, 3.94], [10.35, 3.05, 4.06], [4.49, 3.4, 1.31], [12.94, 3.19, 1.42], [12.77, 10.51, 8.43], [12.56, 8.56, 1.79], [1.95, 1.57, 5.94], [10.12, 8.04, 7.89], [3.59, 0.47, 8.63], [10.01, 11.06, 5.95], [13.04, 8.92, 5.48]], "Te": [[9.36, 5.13, 12.78], [7.74, 2.71, 9.7], [0.96, 7.44, 12.13], [14.7, 13.76, 13.82], [14.86, 9.22, 1.62], [11.39, 2.76, 12.59], [3.66, 13.53, 3.34], [0.97, 11.57, 10.72], [8.41, 5.14, 6.51], [4.03, 8.42, 14.42], [12.64, 10.24, 12.8], [4.42, 4.49, 13.29], [0.75, 1.37, 13.68], [6.4, 2.64, 12.84], [5.61, 11.42, 12.53], [0.82, 14.5, 6.33], [5.8, 14.63, 9.63], [11.33, 0.94, 14.71], [2.69, 6.53, 0.85], [4.73, 0.36, 12.67], [11.76, 1.47, 5.28], [4.57, 3.59, 7.43], [9.26, 9.46, 14.73], [14.72, 0.0, 8.88], [13.34, 5.72, 7.75], [7.76, 9.18, 10.61], [9.44, 0.92, 11.2], [7.98, 12.9, 3.75], [7.55, 7.56, 12.84], [3.63, 10.71, 1.0], [0.13, 6.53, 14.64], [6.62, 6.48, 1.09], [2.79, 12.53, 7.99], [0.73, 9.08, 9.35], [10.6, 13.8, 13.15], [10.73, 11.15, 1.56], [4.65, 8.63, 10.19], [5.08, 5.05, 5.15], [1.35, 7.37, 5.06], [7.05, 13.98, 7.08], [10.19, 5.16, 10.19], [2.34, 1.05, 11.44], [11.45, 2.45, 7.86], [1.22, 4.89, 10.82], [1.0, 6.39, 7.7], [3.18, 12.25, 13.63], [2.73, 14.94, 1.08], [3.95, 5.04, 10.61], [0.39, 10.41, 13.23], [11.85, 7.65, 13.33], [4.62, 8.74, 3.28], [2.48, 5.03, 4.22], [13.08, 13.54, 11.66], [12.54, 6.96, 10.58], [0.13, 11.7, 3.15], [6.67, 9.21, 6.75], [14.16, 2.76, 8.5], [5.16, 11.52, 9.75], [9.28, 13.43, 1.3], [8.23, 2.35, 7.0], [2.34, 9.96, 7.17], [14.84, 14.91, 2.36], [6.98, 6.19, 8.63], [5.0, 10.74, 5.17]]}}, "density": {"method": "The volume that VASP's r²SCAN+rVV10 gave after the learned potential's quench.", "known_error": "It was about 4% under the measured density in 32 chalcogenide glasses and films.", "g_per_cm3": 4.92}, "thermal_conductivity": {"method": "Calculated by the harmonic theory of Allen and Feldman, in r²SCAN+rVV10 without spin, by our plane-wave PAW DFT code. That relaxed the cell's atoms again at its volume, to 0.003 eV/Å, and found its force constants by perturbation theory, at 300 eV and Γ. They were interpolated to 4×4×4 wavevectors, with the long-ranged forces of the Born charges. A mode's diffusivity sums its couplings to the others by the heat flux, and we gave that sum's delta function a Gaussian's standard deviation of 0.32 meV, which is four spacings of the lower half of the modes. The modes have Bose–Einstein statistics, and the structure is frozen at every temperature. Anharmonicity, the long free paths of sound waves, any electrons' heat and a film's interfaces are left out.", "known_error": "It usually reads low, and it failed its check on changes. For about 35 chalcogenide glasses and films at room temperature, it gave a median of about 0.75 of the measured value, and 0.6 to 1.15 for eight in ten. Most bulk selenides read about 0.7, as did Ge₂Sb₂Te₅, the best-measured film, while one laboratory's films and two Te-rich glasses mostly read high. It followed the changes among bulk Ge–Ga–Se glasses, but among like tellurides it did worse than assuming none. Other temperatures are unchecked, and many such glasses soften or crystallise below 600 K.", "at_300_k_w_per_m_k": 0.145, "along_x_y_and_z_at_300_k_w_per_m_k": [0.152, 0.154, 0.13], "by_temperature_w_per_m_k": {"100 K": 0.134, "150 K": 0.14, "200 K": 0.143, "250 K": 0.145, "300 K": 0.145, "400 K": 0.146, "500 K": 0.147, "600 K": 0.147}}, "dielectric_response": {"method": "Perturbation theory in r²SCAN+rVV10 by our DFT code, on one shifted k-point, with the ions' part from the harmonic modes at Γ. One soft mode can dominate that part in a cell.", "known_error": "These weren't checked against measurements, and defect levels in a quenched cell's gap can inflate them. In 99 chalcogenide cells the electronic constant was a median 6% above that of a method in VASP, and the static one 9%. In this cell, the program warned that the k-points may be too few for this response.", "electronic_dielectric_constant": 14.7, "static_dielectric_constant": 27.1, "mean_born_charges_e": {"As": 1.75, "Ge": 2.97, "S": -1.78, "Te": 0.09}}, "notes_on_the_results": {"caution": ["Some or all of this glass's cells have partly unmixed, into domains about as wide as a cell. So the values can depend on the cell's size, and needn't be a uniform glass's. "]}, "run_times": ["r²SCAN+rVV10 relaxation, perturbation theory with a field and Allen–Feldman sums in our DFT code (102 atoms): 3,276 s on 16 vCPUs (AMD EPYC)."]}